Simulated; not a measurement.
{"formula": "BaFeF5", "space_group": "P2_1/c", "property": "infrared spectrum", "method": {"name": "r²SCAN+U (U = 2.5 eV on Fe), from the harmonic vibrations at Γ and the Born charges, with those charges from Berry phases, and with the electronic permittivity in HSE06", "program": "dft", "known_error": "In our tests of r²SCAN on 200 measured infrared and Raman lines of 41 crystals, half of the frequencies were within 1.6% and nine in ten within 7%, soft ones worst, but no intensity was compared with a measurement; none of those tests was on a magnet."}, "notes": ["In our tests HSE06's electronic permittivity was 5% below the measured one in MnO, and 7 to 25% below PBEsol+U's in four oxides.", "By symmetry, the optical modes are 42Ag + 42Bg, seen in Raman spectra alone; and 41Au + 40Bu, seen in infrared spectra alone.", "Only a few kinds of bond are examined in naming a mode's motion, so it may also stretch others.", "The lines are at their harmonic, transverse frequencies. Stability away from Γ wasn't calculated. Intensities are areas, averaged over directions and for a mole of the formula as it's written. A relative one has the largest as 100, and is null where symmetry forbids the line. Brackets give the direction of the field that is absorbed. Only the main shares of the kinetic energy are given.", "The remaining notes are on the crystal's structure and ground state.", "In our tests on five chlorides and bromides, the gap in r²SCAN with a U was up to 1.5 eV too narrow. We have tested no fluoride, whose gap may be several eV too narrow.", "r²SCAN+U can choose the wrong magnetic order, or give one to a crystal that really has none."], "caution": "Some of these results are doubtful; see the notes after them.", "values": {"infrared_active_lines": 81, "strongest_line_cm-1": 501, "its_intensity_km_per_mol": 204, "total_intensity_km_per_mol": 2037, "highest_polar_longitudinal_frequency_cm-1": 591, "lines": [{"frequency_cm-1": 43, "symmetry": "Ag", "relative_intensity": null, "raman_active": true, "kinetic_energy": "Ba 57%, F 28%, Fe 16%"}, {"frequency_cm-1": 44, "symmetry": "Bg", "relative_intensity": null, "raman_active": true, "kinetic_energy": "Ba 65%, F 22%"}, {"frequency_cm-1": 48, "symmetry": "Ag", "relative_intensity": null, "raman_active": true, "kinetic_energy": "Ba 71%, F 19%"}, {"frequency_cm-1": 50, "symmetry": "Bu (⊥ b)", "relative_intensity": 0, "raman_active": false, "kinetic_energy": "Ba 67%, F 24%"}, {"frequency_cm-1": 53, "symmetry": "Ag", "relative_intensity": null, "raman_active": true, "kinetic_energy": "F 53%, Ba 24%, Fe 22%"}, {"frequency_cm-1": 59, "symmetry": "Bu (⊥ b)", "relative_intensity": 1, "raman_active": false, "kinetic_energy": "F 63%, Ba 22%"}, {"frequency_cm-1": 59, "symmetry": "Ag", "relative_intensity": null, "raman_active": true, "kinetic_energy": "Ba 62%, F 24%"}, {"frequency_cm-1": 60, "symmetry": "Au (∥ b)", "relative_intensity": 0, "raman_active": false, "kinetic_energy": "F 70%, Ba 21%"}, {"frequency_cm-1": 63, "symmetry": "Ag", "relative_intensity": null, "raman_active": true, "kinetic_energy": "Ba 47%, F 37%, Fe 16%"}, {"frequency_cm-1": 64, "symmetry": "Bg", "relative_intensity": null, "raman_active": true, "kinetic_energy": "Ba 58%, F 39%"}, {"frequency_cm-1": 67, "symmetry": "Bu (⊥ b)", "relative_intensity": 2, "raman_active": false, "kinetic_energy": "F 51%, Ba 34%, Fe 16%"}, {"frequency_cm-1": 68, "symmetry": "Bg", "relative_intensity": null, "raman_active": true, "kinetic_energy": "F 60%, Ba 22%, Fe 18%"}, {"frequency_cm-1": 71, "symmetry": "Au (∥ b)", "relative_intensity": 0, "raman_active": false, "kinetic_energy": "Ba 75%, F 22%"}, {"frequency_cm-1": 78, "symmetry": "Ag", "relative_intensity": null, "raman_active": true, "kinetic_energy": "Ba 60%, F 32%"}, {"frequency_cm-1": 79, "symmetry": "Au (∥ b)", "relative_intensity": 0, "raman_active": false, "kinetic_energy": "Ba 62%, F 25%"}, {"frequency_cm-1": 82, "symmetry": "Bg", "relative_intensity": null, "raman_active": true, "kinetic_energy": "F 60%, Ba 31%"}, {"frequency_cm-1": 82, "symmetry": "Bg", "relative_intensity": null, "raman_active": true, "kinetic_energy": "F 45%, Ba 39%, Fe 16%"}, {"frequency_cm-1": 84, "symmetry": "Au (∥ b)", "relative_intensity": 12, "raman_active": false, "kinetic_energy": "F 59%, Ba 31%"}, {"frequency_cm-1": 85, "symmetry": "Bu (⊥ b)", "relative_intensity": 0, "raman_active": false, "kinetic_energy": "Ba 72%, F 19%"}, {"frequency_cm-1": 90, "symmetry": "Bg", "relative_intensity": null, "raman_active": true, "kinetic_energy": "Ba 64%, F 28%"}, {"frequency_cm-1": 91, "symmetry": "Ag", "relative_intensity": null, "raman_active": true, "kinetic_energy": "F 54%, Ba 42%"}, {"frequency_cm-1": 93, "symmetry": "Au (∥ b)", "relative_intensity": 0, "raman_active": false, "kinetic_energy": "Ba 81%, F 15%"}, {"frequency_cm-1": 94, "symmetry": "Bu (⊥ b)", "relative_intensity": 0, "raman_active": false, "kinetic_energy": "F 47%, Ba 45%"}, {"frequency_cm-1": 95, "symmetry": "Au (∥ b)", "relative_intensity": 0, "raman_active": false, "kinetic_energy": "F 45%, Ba 44%"}, {"frequency_cm-1": 97, "symmetry": "Bg", "relative_intensity": null, "raman_active": true, "kinetic_energy": "Ba 67%, F 26%"}, {"frequency_cm-1": 101, "symmetry": "Ag", "relative_intensity": null, "raman_active": true, "kinetic_energy": "F 58%, Ba 37%"}, {"frequency_cm-1": 101, "symmetry": "Bu (⊥ b)", "relative_intensity": 1, "raman_active": false, "kinetic_energy": "Ba 54%, F 44%"}, {"frequency_cm-1": 108, "symmetry": "Au (∥ b)", "relative_intensity": 4, "raman_active": false, "kinetic_energy": "F 55%, Ba 36%"}, {"frequency_cm-1": 108, "symmetry": "Bg", "relative_intensity": null, "raman_active": true, "kinetic_energy": "F 43%, Ba 41%, Fe 16%"}, {"frequency_cm-1": 109, "symmetry": "Bu (⊥ b)", "relative_intensity": 11, "raman_active": false, "kinetic_energy": "F 63%, Ba 25%"}, {"frequency_cm-1": 111, "symmetry": "Au (∥ b)", "relative_intensity": 0, "raman_active": false, "kinetic_energy": "F 53%, Ba 24%, Fe 23%"}, {"frequency_cm-1": 111, "symmetry": "Bg", "relative_intensity": null, "raman_active": true, "kinetic_energy": "F 44%, Ba 42%"}, {"frequency_cm-1": 112, "symmetry": "Ag", "relative_intensity": null, "raman_active": true, "kinetic_energy": "Ba 60%, F 34%"}, {"frequency_cm-1": 116, "symmetry": "Bu (⊥ b)", "relative_intensity": 24, "raman_active": false, "kinetic_energy": "F 51%, Ba 35%"}, {"frequency_cm-1": 117, "symmetry": "Bg", "relative_intensity": null, "raman_active": true, "kinetic_energy": "Ba 56%, F 40%"}, {"frequency_cm-1": 119, "symmetry": "Au (∥ b)", "relative_intensity": 0, "raman_active": false, "kinetic_energy": "Ba 53%, F 41%"}, {"frequency_cm-1": 123, "symmetry": "Ag", "relative_intensity": null, "raman_active": true, "kinetic_energy": "F 61%, Fe 21%, Ba 17%"}, {"frequency_cm-1": 126, "symmetry": "Au (∥ b)", "relative_intensity": 0, "raman_active": false, "kinetic_energy": "F 77%"}, {"frequency_cm-1": 127, "symmetry": "Ag", "relative_intensity": null, "raman_active": true, "kinetic_energy": "F 75%, Fe 16%"}, {"frequency_cm-1": 127, "symmetry": "Bg", "relative_intensity": null, "raman_active": true, "kinetic_energy": "F 55%, Fe 27%, Ba 18%"}, {"frequency_cm-1": 128, "symmetry": "Bu (⊥ b)", "relative_intensity": 23, "raman_active": false, "kinetic_energy": "F 69%, Ba 25%"}, {"frequency_cm-1": 130, "symmetry": "Ag", "relative_intensity": null, "raman_active": true, "kinetic_energy": "F 71%, Ba 19%"}, {"frequency_cm-1": 133, "symmetry": "Au (∥ b)", "relative_intensity": 0, "raman_active": false, "kinetic_energy": "Ba 45%, F 43%"}, {"frequency_cm-1": 135, "symmetry": "Bu (⊥ b)", "relative_intensity": 32, "raman_active": false, "kinetic_energy": "F 57%, Ba 33%"}, {"frequency_cm-1": 141, "symmetry": "Bg", "relative_intensity": null, "raman_active": true, "kinetic_energy": "F 74%, Fe 19%"}, {"frequency_cm-1": 141, "symmetry": "Bu (⊥ b)", "relative_intensity": 5, "raman_active": false, "kinetic_energy": "F 64%, Ba 22%"}, {"frequency_cm-1": 143, "symmetry": "Ag", "relative_intensity": null, "raman_active": true, "kinetic_energy": "F 72%, Ba 22%"}, {"frequency_cm-1": 144, "symmetry": "Bg", "relative_intensity": null, "raman_active": true, "kinetic_energy": "F 66%, Ba 20%"}, {"frequency_cm-1": 146, "symmetry": "Au (∥ b)", "relative_intensity": 5, "raman_active": false, "kinetic_energy": "F 72%, Fe 18%"}, {"frequency_cm-1": 147, "symmetry": "Bg", "relative_intensity": null, "raman_active": true, "kinetic_energy": "F 71%, Ba 18%"}, {"frequency_cm-1": 148, "symmetry": "Au (∥ b)", "relative_intensity": 3, "raman_active": false, "kinetic_energy": "F 83%"}, {"frequency_cm-1": 149, "symmetry": "Bu (⊥ b)", "relative_intensity": 11, "raman_active": false, "kinetic_energy": "F 83%"}, {"frequency_cm-1": 152, "symmetry": "Bu (⊥ b)", "relative_intensity": 7, "raman_active": false, "kinetic_energy": "F 79%"}, {"frequency_cm-1": 153, "symmetry": "Au (∥ b)", "relative_intensity": 5, "raman_active": false, "kinetic_energy": "F 69%, Fe 19%"}, {"frequency_cm-1": 154, "symmetry": "Ag", "relative_intensity": null, "raman_active": true, "kinetic_energy": "F 78%"}, {"frequency_cm-1": 157, "symmetry": "Bg", "relative_intensity": null, "raman_active": true, "kinetic_energy": "F 78%, Fe 17%"}, {"frequency_cm-1": 157, "symmetry": "Bu (⊥ b)", "relative_intensity": 0, "raman_active": false, "kinetic_energy": "F 82%"}, {"frequency_cm-1": 159, "symmetry": "Bg", "relative_intensity": null, "raman_active": true, "kinetic_energy": "F 78%"}, {"frequency_cm-1": 160, "symmetry": "Ag", "relative_intensity": null, "raman_active": true, "kinetic_energy": "F 76%"}, {"frequency_cm-1": 165, "symmetry": "Au (∥ b)", "relative_intensity": 1, "raman_active": false, "kinetic_energy": "F 81%"}, {"frequency_cm-1": 168, "symmetry": "Ag", "relative_intensity": null, "raman_active": true, "kinetic_energy": "F 78%"}, {"frequency_cm-1": 174, "symmetry": "Ag", "relative_intensity": null, "raman_active": true, "kinetic_energy": "F 76%, Fe 16%"}, {"frequency_cm-1": 174, "symmetry": "Bu (⊥ b)", "relative_intensity": 5, "raman_active": false, "kinetic_energy": "F 84%"}, {"frequency_cm-1": 175, "symmetry": "Au (∥ b)", "relative_intensity": 7, "raman_active": false, "kinetic_energy": "F 82%"}, {"frequency_cm-1": 179, "symmetry": "Bg", "relative_intensity": null, "raman_active": true, "kinetic_energy": "F 83%"}, {"frequency_cm-1": 181, "symmetry": "Au (∥ b)", "relative_intensity": 0, "raman_active": false, "kinetic_energy": "F 90%"}, {"frequency_cm-1": 182, "symmetry": "Bg", "relative_intensity": null, "raman_active": true, "kinetic_energy": "F 87%"}, {"frequency_cm-1": 183, "symmetry": "Bu (⊥ b)", "relative_intensity": 3, "raman_active": false, "kinetic_energy": "F 85%"}, {"frequency_cm-1": 186, "symmetry": "Au (∥ b)", "relative_intensity": 5, "raman_active": false, "kinetic_energy": "F 71%, Fe 25%"}, {"frequency_cm-1": 187, "symmetry": "Ag", "relative_intensity": null, "raman_active": true, "kinetic_energy": "F 79%"}, {"frequency_cm-1": 188, "symmetry": "Bg", "relative_intensity": null, "raman_active": true, "kinetic_energy": "F 89%"}, {"frequency_cm-1": 193, "symmetry": "Bu (⊥ b)", "relative_intensity": 8, "raman_active": false, "kinetic_energy": "F 78%, Fe 16%"}, {"frequency_cm-1": 193, "symmetry": "Ag", "relative_intensity": null, "raman_active": true, "kinetic_energy": "F 83%"}, {"frequency_cm-1": 202, "symmetry": "Au (∥ b)", "relative_intensity": 15, "raman_active": false, "kinetic_energy": "F 88%"}, {"frequency_cm-1": 206, "symmetry": "Ag", "relative_intensity": null, "raman_active": true, "kinetic_energy": "F 91%"}, {"frequency_cm-1": 211, "symmetry": "Bg", "relative_intensity": null, "raman_active": true, "kinetic_energy": "F 95%"}, {"frequency_cm-1": 211, "symmetry": "Au (∥ b)", "relative_intensity": 5, "raman_active": false, "kinetic_energy": "F 90%"}, {"frequency_cm-1": 211, "symmetry": "Bu (⊥ b)", "relative_intensity": 4, "raman_active": false, "kinetic_energy": "F 88%"}, {"frequency_cm-1": 220, "symmetry": "Ag", "relative_intensity": null, "raman_active": true, "kinetic_energy": "F 87%"}, {"frequency_cm-1": 220, "symmetry": "Bu (⊥ b)", "relative_intensity": 5, "raman_active": false, "kinetic_energy": "F 89%"}, {"frequency_cm-1": 220, "symmetry": "Au (∥ b)", "relative_intensity": 17, "raman_active": false, "kinetic_energy": "F 90%"}, {"frequency_cm-1": 221, "symmetry": "Bu (⊥ b)", "relative_intensity": 8, "raman_active": false, "kinetic_energy": "F 73%, Fe 25%"}, {"frequency_cm-1": 222, "symmetry": "Ag", "relative_intensity": null, "raman_active": true, "kinetic_energy": "F 90%"}, {"frequency_cm-1": 222, "symmetry": "Bg", "relative_intensity": null, "raman_active": true, "kinetic_energy": "F 85%"}, {"frequency_cm-1": 225, "symmetry": "Bg", "relative_intensity": null, "raman_active": true, "kinetic_energy": "F 87%"}, {"frequency_cm-1": 226, "symmetry": "Bu (⊥ b)", "relative_intensity": 30, "raman_active": false, "kinetic_energy": "F 74%, Fe 25%"}, {"frequency_cm-1": 233, "symmetry": "Au (∥ b)", "relative_intensity": 0, "raman_active": false, "kinetic_energy": "F 72%, Fe 27%"}, {"frequency_cm-1": 236, "symmetry": "Ag", "relative_intensity": null, "raman_active": true, "kinetic_energy": "F 80%, Fe 19%"}, {"frequency_cm-1": 243, "symmetry": "Bu (⊥ b)", "relative_intensity": 1, "raman_active": false, "kinetic_energy": "F 89%"}, {"frequency_cm-1": 243, "symmetry": "Bg", "relative_intensity": null, "raman_active": true, "kinetic_energy": "F 73%, Fe 25%"}, {"frequency_cm-1": 245, "symmetry": "Au (∥ b)", "relative_intensity": 10, "raman_active": false, "kinetic_energy": "F 93%"}, {"frequency_cm-1": 245, "symmetry": "Ag", "relative_intensity": null, "raman_active": true, "kinetic_energy": "F 94%"}, {"frequency_cm-1": 248, "symmetry": "Bg", "relative_intensity": null, "raman_active": true, "kinetic_energy": "F 83%"}, {"frequency_cm-1": 251, "symmetry": "Ag", "relative_intensity": null, "raman_active": true, "kinetic_energy": "F 77%, Fe 22%"}, {"frequency_cm-1": 256, "symmetry": "Au (∥ b)", "relative_intensity": 3, "raman_active": false, "kinetic_energy": "F 76%, Fe 23%"}, {"frequency_cm-1": 257, "symmetry": "Bu (⊥ b)", "relative_intensity": 4, "raman_active": false, "kinetic_energy": "F 87%"}, {"frequency_cm-1": 263, "symmetry": "Bg", "relative_intensity": null, "raman_active": true, "kinetic_energy": "F 80%, Fe 19%"}, {"frequency_cm-1": 266, "symmetry": "Bu (⊥ b)", "relative_intensity": 18, "raman_active": false, "kinetic_energy": "F 88%"}, {"frequency_cm-1": 269, "symmetry": "Au (∥ b)", "relative_intensity": 0, "raman_active": false, "kinetic_energy": "F 87%"}, {"frequency_cm-1": 269, "symmetry": "Ag", "relative_intensity": null, "raman_active": true, "kinetic_energy": "F 94%"}, {"frequency_cm-1": 269, "symmetry": "Bg", "relative_intensity": null, "raman_active": true, "kinetic_energy": "F 93%"}, {"frequency_cm-1": 274, "symmetry": "Bu (⊥ b)", "relative_intensity": 11, "raman_active": false, "kinetic_energy": "F 87%"}, {"frequency_cm-1": 275, "symmetry": "Bg", "relative_intensity": null, "raman_active": true, "kinetic_energy": "F 89%"}, {"frequency_cm-1": 277, "symmetry": "Ag", "relative_intensity": null, "raman_active": true, "kinetic_energy": "F 93%"}, {"frequency_cm-1": 278, "symmetry": "Au (∥ b)", "relative_intensity": 0, "raman_active": false, "kinetic_energy": "F 90%"}, {"frequency_cm-1": 278, "symmetry": "Bg", "relative_intensity": null, "raman_active": true, "kinetic_energy": "F 93%"}, {"frequency_cm-1": 280, "symmetry": "Au (∥ b)", "relative_intensity": 3, "raman_active": false, "kinetic_energy": "F 85%"}, {"frequency_cm-1": 281, "symmetry": "Ag", "relative_intensity": null, "raman_active": true, "kinetic_energy": "F 83%, Fe 16%"}, {"frequency_cm-1": 281, "symmetry": "Bg", "relative_intensity": null, "raman_active": true, "kinetic_energy": "F 85%"}, {"frequency_cm-1": 282, "symmetry": "Bu (⊥ b)", "relative_intensity": 29, "raman_active": false, "kinetic_energy": "F 77%, Fe 22%"}, {"frequency_cm-1": 284, "symmetry": "Au (∥ b)", "relative_intensity": 0, "raman_active": false, "kinetic_energy": "F 84%, Fe 16%"}, {"frequency_cm-1": 288, "symmetry": "Bu (⊥ b)", "relative_intensity": 41, "raman_active": false, "kinetic_energy": "F 83%, Fe 17%"}, {"frequency_cm-1": 289, "symmetry": "Ag", "relative_intensity": null, "raman_active": true, "kinetic_energy": "F 82%, Fe 17%"}, {"frequency_cm-1": 293, "symmetry": "Au (∥ b)", "relative_intensity": 3, "raman_active": false, "kinetic_energy": "F 88%"}, {"frequency_cm-1": 298, "symmetry": "Ag", "relative_intensity": null, "raman_active": true, "kinetic_energy": "F 71%, Fe 28%"}, {"frequency_cm-1": 298, "symmetry": "Bu (⊥ b)", "relative_intensity": 0, "raman_active": false, "kinetic_energy": "F 94%"}, {"frequency_cm-1": 298, "symmetry": "Bg", "relative_intensity": null, "raman_active": true, "kinetic_energy": "F 86%"}, {"frequency_cm-1": 303, "symmetry": "Ag", "relative_intensity": null, "raman_active": true, "kinetic_energy": "F 78%, Fe 22%"}, {"frequency_cm-1": 313, "symmetry": "Au (∥ b)", "relative_intensity": 0, "raman_active": false, "kinetic_energy": "F 83%, Fe 16%"}, {"frequency_cm-1": 314, "symmetry": "Bu (⊥ b)", "relative_intensity": 22, "raman_active": false, "kinetic_energy": "F 68%, Fe 32%"}, {"frequency_cm-1": 326, "symmetry": "Bg", "relative_intensity": null, "raman_active": true, "kinetic_energy": "F 77%, Fe 23%"}, {"frequency_cm-1": 332, "symmetry": "Ag", "relative_intensity": null, "raman_active": true, "kinetic_energy": "F 85%"}, {"frequency_cm-1": 333, "symmetry": "Au (∥ b)", "relative_intensity": 0, "raman_active": false, "kinetic_energy": "F 80%, Fe 20%"}, {"frequency_cm-1": 337, "symmetry": "Bu (⊥ b)", "relative_intensity": 4, "raman_active": false, "kinetic_energy": "F 84%, Fe 16%"}, {"frequency_cm-1": 344, "symmetry": "Bg", "relative_intensity": null, "raman_active": true, "kinetic_energy": "F 86%"}, {"frequency_cm-1": 374, "symmetry": "Au (∥ b)", "relative_intensity": 19, "raman_active": false, "kinetic_energy": "F 92%", "motion": "stretches Fe–F"}, {"frequency_cm-1": 376, "symmetry": "Ag", "relative_intensity": null, "raman_active": true, "kinetic_energy": "F 92%", "motion": "stretches Fe–F"}, {"frequency_cm-1": 383, "symmetry": "Bg", "relative_intensity": null, "raman_active": true, "kinetic_energy": "F 94%", "motion": "stretches Fe–F"}, {"frequency_cm-1": 390, "symmetry": "Bu (⊥ b)", "relative_intensity": 7, "raman_active": false, "kinetic_energy": "F 93%", "motion": "stretches Fe–F"}, {"frequency_cm-1": 397, "symmetry": "Ag", "relative_intensity": null, "raman_active": true, "kinetic_energy": "F 98%", "motion": "stretches Fe–F"}, {"frequency_cm-1": 397, "symmetry": "Bg", "relative_intensity": null, "raman_active": true, "kinetic_energy": "F 98%", "motion": "stretches Fe–F"}, {"frequency_cm-1": 400, "symmetry": "Au (∥ b)", "relative_intensity": 9, "raman_active": false, "kinetic_energy": "F 97%", "motion": "stretches Fe–F"}, {"frequency_cm-1": 406, "symmetry": "Bu (⊥ b)", "relative_intensity": 2, "raman_active": false, "kinetic_energy": "F 96%", "motion": "stretches Fe–F"}, {"frequency_cm-1": 417, "symmetry": "Bu (⊥ b)", "relative_intensity": 8, "raman_active": false, "kinetic_energy": "F 75%, Fe 24%", "motion": "stretches Fe–F"}, {"frequency_cm-1": 420, "symmetry": "Ag", "relative_intensity": null, "raman_active": true, "kinetic_energy": "F 79%, Fe 21%", "motion": "stretches Fe–F"}, {"frequency_cm-1": 425, "symmetry": "Bg", "relative_intensity": null, "raman_active": true, "kinetic_energy": "F 75%, Fe 25%", "motion": "stretches Fe–F"}, {"frequency_cm-1": 426, "symmetry": "Au (∥ b)", "relative_intensity": 80, "raman_active": false, "kinetic_energy": "F 78%, Fe 22%", "motion": "stretches Fe–F"}, {"frequency_cm-1": 436, "symmetry": "Au (∥ b)", "relative_intensity": 54, "raman_active": false, "kinetic_energy": "F 80%, Fe 20%", "motion": "stretches Fe–F"}, {"frequency_cm-1": 437, "symmetry": "Ag", "relative_intensity": null, "raman_active": true, "kinetic_energy": "F 78%, Fe 22%", "motion": "stretches Fe–F"}, {"frequency_cm-1": 451, "symmetry": "Bg", "relative_intensity": null, "raman_active": true, "kinetic_energy": "F 74%, Fe 26%", "motion": "stretches Fe–F"}, {"frequency_cm-1": 453, "symmetry": "Bu (⊥ b)", "relative_intensity": 79, "raman_active": false, "kinetic_energy": "F 78%, Fe 22%", "motion": "stretches Fe–F"}, {"frequency_cm-1": 464, "symmetry": "Bg", "relative_intensity": null, "raman_active": true, "kinetic_energy": "F 73%, Fe 27%", "motion": "stretches Fe–F"}, {"frequency_cm-1": 466, "symmetry": "Ag", "relative_intensity": null, "raman_active": true, "kinetic_energy": "F 75%, Fe 24%", "motion": "stretches Fe–F"}, {"frequency_cm-1": 468, "symmetry": "Bu (⊥ b)", "relative_intensity": 29, "raman_active": false, "kinetic_energy": "F 71%, Fe 28%", "motion": "stretches Fe–F"}, {"frequency_cm-1": 469, "symmetry": "Ag", "relative_intensity": null, "raman_active": true, "kinetic_energy": "F 77%, Fe 23%", "motion": "stretches Fe–F"}, {"frequency_cm-1": 470, "symmetry": "Au (∥ b)", "relative_intensity": 12, "raman_active": false, "kinetic_energy": "F 80%, Fe 20%", "motion": "stretches Fe–F"}, {"frequency_cm-1": 473, "symmetry": "Bu (⊥ b)", "relative_intensity": 86, "raman_active": false, "kinetic_energy": "F 78%, Fe 22%", "motion": "stretches Fe–F"}, {"frequency_cm-1": 476, "symmetry": "Au (∥ b)", "relative_intensity": 35, "raman_active": false, "kinetic_energy": "F 69%, Fe 31%", "motion": "stretches Fe–F"}, {"frequency_cm-1": 479, "symmetry": "Bg", "relative_intensity": null, "raman_active": true, "kinetic_energy": "F 77%, Fe 23%", "motion": "stretches Fe–F"}, {"frequency_cm-1": 494, "symmetry": "Ag", "relative_intensity": null, "raman_active": true, "kinetic_energy": "F 63%, Fe 36%", "motion": "stretches Fe–F"}, {"frequency_cm-1": 498, "symmetry": "Bg", "relative_intensity": null, "raman_active": true, "kinetic_energy": "F 63%, Fe 37%", "motion": "stretches Fe–F"}, {"frequency_cm-1": 501, "symmetry": "Bu (⊥ b)", "relative_intensity": 100, "raman_active": false, "kinetic_energy": "F 64%, Fe 36%", "motion": "stretches Fe–F"}, {"frequency_cm-1": 504, "symmetry": "Au (∥ b)", "relative_intensity": 0, "raman_active": false, "kinetic_energy": "F 72%, Fe 28%", "motion": "stretches Fe–F"}, {"frequency_cm-1": 513, "symmetry": "Ag", "relative_intensity": null, "raman_active": true, "kinetic_energy": "F 63%, Fe 37%", "motion": "stretches Fe–F"}, {"frequency_cm-1": 516, "symmetry": "Bu (⊥ b)", "relative_intensity": 39, "raman_active": false, "kinetic_energy": "F 74%, Fe 26%", "motion": "stretches Fe–F"}, {"frequency_cm-1": 537, "symmetry": "Ag", "relative_intensity": null, "raman_active": true, "kinetic_energy": "F 87%", "motion": "stretches Fe–F"}, {"frequency_cm-1": 537, "symmetry": "Au (∥ b)", "relative_intensity": 0, "raman_active": false, "kinetic_energy": "F 71%, Fe 29%", "motion": "stretches Fe–F"}, {"frequency_cm-1": 538, "symmetry": "Bg", "relative_intensity": null, "raman_active": true, "kinetic_energy": "F 94%", "motion": "stretches Fe–F"}, {"frequency_cm-1": 541, "symmetry": "Bu (⊥ b)", "relative_intensity": 19, "raman_active": false, "kinetic_energy": "F 88%", "motion": "stretches Fe–F"}, {"frequency_cm-1": 542, "symmetry": "Au (∥ b)", "relative_intensity": 0, "raman_active": false, "kinetic_energy": "F 81%, Fe 19%", "motion": "stretches Fe–F"}, {"frequency_cm-1": 550, "symmetry": "Bu (⊥ b)", "relative_intensity": 6, "raman_active": false, "kinetic_energy": "F 94%", "motion": "stretches Fe–F"}, {"frequency_cm-1": 552, "symmetry": "Bg", "relative_intensity": null, "raman_active": true, "kinetic_energy": "F 90%", "motion": "stretches Fe–F"}, {"frequency_cm-1": 564, "symmetry": "Ag", "relative_intensity": null, "raman_active": true, "kinetic_energy": "F 95%", "motion": "stretches Fe–F"}, {"frequency_cm-1": 567, "symmetry": "Bg", "relative_intensity": null, "raman_active": true, "kinetic_energy": "F 63%, Fe 37%", "motion": "stretches Fe–F"}, {"frequency_cm-1": 567, "symmetry": "Au (∥ b)", "relative_intensity": 0, "raman_active": false, "kinetic_energy": "F 90%", "motion": "stretches Fe–F"}]}, "structure": {"cell": {"a": 9.549, "b": 7.926, "c": 14.385, "beta": 128.03}, "sites": [["Ba", "4e", 0.1668, 0.2133, 0.3547], ["Ba", "4e", 0.2747, 0.7158, 0.5448], ["Fe", "4e", 0.2877, 0.2074, 0.6595], ["Fe", "4e", 0.3099, 0.6914, 0.3156], ["F", "4e", 0.0674, 0.2142, 0.6339], ["F", "4e", 0.1221, 0.7239, 0.1507], ["F", "4e", 0.155, 0.5558, 0.333], ["F", "4e", 0.2144, 0.6202, 0.8467], ["F", "4e", 0.2296, 0.0464, 0.5418], ["F", "4e", 0.2288, 0.1156, 0.0508], ["F", "4e", 0.3768, 0.0206, 0.7807], ["F", "4e", 0.3888, 0.1553, 0.2969], ["F", "4e", 0.4623, 0.6957, 0.7877], ["F", "4e", 0.4963, 0.6845, 0.4816]], "relaxed_in": "r²SCAN+U (U = 2.5 eV on Fe)", "starting_structure": "a measured one from the Crystallography Open Database"}, "ground_state": {"method": "r²SCAN+U", "program": "dft", "energy_above_hull_meV_per_atom": 0, "magnetic_order": "ferrimagnetic"}, "notes_on_the_results": {"notes": ["The second strongest line, at 473 cm⁻¹, is 86% as strong as the strongest, so a small error could make them change places.", "The Born charges, as means over directions and each element's atoms, are 2.70 for Ba, 3.33 for Fe and −1.21 for F. A line's dipole needn't follow from the mean Born charges, since their principal values run from −2.12 to −0.64 for F.", "The remaining notes are on the crystal's structure and ground state.", "Its opposed Fe moments are equal, as in an antiferromagnet, and it counts as ferrimagnetic only because no symmetry relates their sites."]}, "run_times": {"this_property": ["r²SCAN+U finite-difference Γ-point phonons with their ground state (56 atoms, 12 k-points, spin-polarised): 34 min on 16 vCPUs (Intel Xeon).", "r²SCAN+U single point with Berry-phase polarisation, 85 runs (56 atoms, 18 k-points, spin-polarised): 25 s to 1.7 min each on 16 vCPUs (Intel Xeon), summing to 79 min.", "HSE06 single point (56 atoms, 4 k-points, spin-polarised): 85 s on 16 vCPUs (Intel Xeon).", "HSE06 DFPT permittivity and Born charges with their ground state (56 atoms, 4 k-points, further k-points of its own for the field's response, spin-polarised): 18 min on 32 vCPUs (Intel Xeon).", "Together these used 40 vCPU-hours."]}}